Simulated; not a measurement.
{"formula": "C6H5BF2O2", "space_group": "P2_1/c", "property": "orbital make-up of the electronic states", "method": {"name": "r²SCAN+rVV10, with Löwdin's projections of the states", "program": "our DFT code", "known_error": "In our tests on 61 crystals, our DFT code and VASP agreed within 0.05 eV on a centre and 1 point on a share nine times in ten, but another choice of orbitals often changes a share by 10 to 60% of itself, and typically moves a centre by 0.1 eV, or by 0.3 for an early metal's d and 0.7 for a metal's p."}, "notes": ["Our DFT code projects the states on free atoms' orbitals, made orthogonal by Löwdin's method, and our own script averages over energy, so counts and shares are approximate.", "A shell's centre is the mean energy of the middle 80% of its filled states, over all its element's atoms, and its marks are the means around their 10% and 90% points. Its count includes its share of the bonds, so a formally empty shell has one too.", "What a shell has below the lowest energy that is counted, as in the 2s bands of N, O and F, is left out, so its count can be short.", "Energies are from the valence-band top, and states are counted down to −12 eV. A shell may have gaps between its marks, so its centre is a mean and needn't be a level. Weight in a distant band can pull a mark far out, and the centre too.", "The shares of the highest filled and the lowest empty state are means over any states that are degenerate with them. Those within 0.3 eV can differ, since a flatter band nearby can outweigh that state.", "The rest of the states lies in shells that aren't named, such as most elements' outer s, or in no orbital, as between the atoms.", "The remaining notes are on the crystal's structure and ground state.", "In a crystal of molecules, the gap in r²SCAN+rVV10 was typically 35 to 45% narrower than by G₀W₀ in our tests."], "structure": {"cell": {"a": 3.976, "b": 5.085, "c": 30.265, "beta": 92.37}, "sites": [["C", "4e", 0.0475, 0.2623, 0.328], ["C", "4e", 0.0189, 0.7331, 0.1277], ["C", "4e", 0.0866, 0.5798, 0.2019], ["C", "4e", 0.2081, 0.5294, 0.1109], ["C", "4e", 0.2771, 0.1238, 0.6859], ["C", "4e", 0.3369, 0.1546, 0.6417], ["H", "4e", 0.0435, 0.595, 0.2369], ["H", "4e", 0.2036, 0.0777, 0.8172], ["H", "4e", 0.29, 0.608, 0.5464], ["H", "4e", 0.4812, 0.2278, 0.5162], ["H", "4e", 0.4904, 0.1843, 0.1306], ["B", "4e", 0.3015, 0.5056, 0.0613], ["O", "4e", 0.3189, 0.7182, 0.0336], ["O", "4e", 0.385, 0.2355, 0.5456], ["F", "4e", 0.1157, 0.0869, 0.901], ["F", "4e", 0.4138, 0.2015, 0.2155]], "relaxed_in": "r²SCAN+rVV10", "starting_structure": "a measured one from the Crystallography Open Database"}, "values": {"filled_shells": {"C 2p": {"electrons_per_atom": 2.7, "centre_eV": -4.66, "lower_mark_eV": -9.5, "upper_mark_eV": -0.6}, "H 1s": {"electrons_per_atom": 0.6, "centre_eV": -6.3, "lower_mark_eV": -9.6, "upper_mark_eV": -3.2}, "B 2p": {"electrons_per_atom": 1.3, "centre_eV": -5.18, "lower_mark_eV": -8.6, "upper_mark_eV": -2.7}, "O 2p": {"electrons_per_atom": 4.9, "centre_eV": -4.43, "lower_mark_eV": -8.5, "upper_mark_eV": -2.0}, "F 2p": {"electrons_per_atom": 5.3, "centre_eV": -5.64, "lower_mark_eV": -8.8, "upper_mark_eV": -2.9}}, "shares_within_0.3_eV_of_the_valence_band_top_percent": {"C 2p": 82, "F 2p": 17, "O 2p": 1, "the rest": 1}, "shares_within_0.3_eV_of_the_conduction_band_bottom_percent": {"C 2p": 78, "B 2p": 11, "O 2p": 5, "F 2p": 1, "the rest": 5}, "shares_of_the_highest_filled_state_percent": {"C 2p": 86, "F 2p": 13, "the rest": 1}, "shares_of_the_lowest_empty_state_percent": {"C 2p": 77, "B 2p": 11, "O 2p": 6, "the rest": 5}}, "ground_state": {"method": "r²SCAN+rVV10", "program": "our DFT code", "energy_above_hull_meV_per_atom": 292, "magnetic_order": "none"}, "notes_on_the_results": {"notes": ["The remaining notes are on the crystal's structure and ground state.", "Its volume ends 6% smaller than in the measured structure from which it began. The calculation leaves out thermal and zero-point expansion.", "Another structure of this formula, in space group P2_1/c too, made of separate C₆H₅BO₂F₂ molecules whose atoms are bonded differently, lies 6 meV per atom below the crystal."]}, "run_times": {"this_property": ["Our DFT code, r²SCAN+rVV10 single point with density of states (64 atoms, 105 k-points, 462-point k-mesh for the density of states): 2.3 min on 16 vCPUs (AMD EPYC)."]}}